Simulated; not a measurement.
{"formula": "Hf3Co8Zn", "space_group": "R3m", "property": "magnetic ground state among collinear orders", "method": {"name": "r²SCAN", "program": "dft", "known_error": "On metals of V to Ni other than oxides and halides in our tests, it told rightly whether a magnet has a net moment or is an antiferromagnet in 82 of 96, made strong magnets' net moments 14% too large on average, and gave moments to 13 of 22 that have no magnetic order. Its competing phases and elements may have used any of our builds. Put on one zero, their energies agreed within 0.13 meV per atom in nine of ten, but about one magnetic run in fifty ended in another state."}, "notes": ["The moments are spins alone, and a site's is that within a sphere whose radius is about 0.4 of its atom's shortest bond.", "A label such as Hf1 counts that element's sites, in the structure's order.", "The values with spin–orbit coupling rest on a further run, with no atom moved and the spins started along c. All the others leave it out.", "Moments that are too large can reverse the polarisation's sign, as they do in iron.", "r²SCAN puts the magnetic metals Cr, Fe and Co too low in energy beside many of their compounds, so one that has been made can seem unstable, most of all where that element is among its competing phases.", "In our tests r²SCAN made most magnetic metals' net moments too large, a few by over half. A weak moment can be several times too large, and even a large one may not be real."], "caution": "Some of these results are doubtful; see the notes after them.", "values": {"magnetic_order": "ferromagnetic", "kind_of_order_is_decided_in_this_method": true, "net_moment_μB_per_formula_unit": 9.44, "magnetisation_T": 0.69, "site_moments_μB": {"Hf1": -0.26, "Hf2": -0.27, "Hf3": -0.29, "Co1": 1.53, "Co2": 1.41, "Co3": 1.45, "Co4": 1.48, "Zn": -0.03}, "spin_polarisation_at_fermi_level_percent": -55, "with_spin_orbit": {"sizes_of_spin_moments_μB": {"Hf": 0.27, "Co": {"from": 1.39, "to": 1.5}}, "net_spin_moment_μB_per_formula_unit": 9.21}, "without_it_on_the_same_k_points": {"sizes_of_spin_moments_μB": {"Hf": 0.27, "Co": {"from": 1.39, "to": 1.5}}, "net_spin_moment_μB_per_formula_unit": 9.21}, "list_of_orders": [{"order": "parallel spins", "energy_meV_per_magnetic_atom": 0}, {"order": "spins opposed in none of the Co1–Co3 pairs at 2.40 Å, none of the Co2–Co4 pairs at 2.41 Å, all of the Co1–Co4 pairs at 2.42 Å and none of the Co2–Co3 pairs at 2.42 Å", "energy_meV_per_magnetic_atom": 24}, {"order": "spins opposed in none of the Co1–Co3 pairs at 2.40 Å, none of the Co2–Co4 pairs at 2.41 Å, none of the Co1–Co4 pairs at 2.42 Å and all of the Co2–Co3 pairs at 2.42 Å", "energy_meV_per_magnetic_atom": 30}, {"order": "spins opposed in all of the Co1–Co3 pairs at 2.40 Å, none of the Co2–Co4 pairs at 2.41 Å, none of the Co1–Co4 pairs at 2.42 Å and none of the Co2–Co3 pairs at 2.42 Å", "energy_meV_per_magnetic_atom": 45}]}, "structure": {"cell": {"a": 4.819, "c": 23.647}, "sites": [["Hf", "3a", 0, 0, 0], ["Hf", "3a", 0, 0, 0.128], ["Hf", "3a", 0, 0, 0.5112], ["Co", "3a", 0, 0, 0.3173], ["Co", "3a", 0, 0, 0.817], ["Co", "9b", 0.1663, 0.8337, 0.4], ["Co", "9b", 0.166, 0.834, 0.9005], ["Zn", "3a", 0, 0, 0.6328]], "relaxed_in": "r²SCAN", "starting_structure": "a calculated one from the Alexandria database"}, "ground_state": {"method": "r²SCAN", "program": "dft", "energy_above_hull_meV_per_atom": 9}, "notes_on_the_results": {"notes": ["By their coarse meshes of k-points, the list's energies can be several meV off.", "The polarisation is averaged over about 0.1 eV, and is negative since it favours the minority spin.", "The opposed moments on Hf are too small to count in the order's name, and over 0.5 μB they would make it ferrimagnetic.", "This is the lowest state found from 19 collinear starts. The list's distances and energies, per Co, are from rougher runs with fewer k-points, on the structure relaxed from parallel spins. With the two compared states relaxed and with the full k-points, the best other state of short period (spins opposed in none of the Co1–Co3 pairs at 2.40 Å, none of Co2–Co4 at 2.41 Å, all of Co1–Co4 at 2.42 Å and all of Co2–Co3 at 2.42 Å) lies 53 meV per Co higher. An order that turns over less often, as with two layers up and two down, or unevenly, as with one spin in four, lies closer to parallel spins, at +21 meV per Co with the full k-points, but isn't counted as the best other state. At least one more order whose period is longer than the shortest in its direction lies closer too, and isn't counted either. The list leaves out further states, from +34 up."]}}